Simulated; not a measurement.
{"formula": "KGaGe2F8", "space_group": "P-1", "property": "band gap", "method": {"name": "HSE06, without phonons or spin–orbit coupling, but for the values that name the coupling", "program": "dft"}, "notes": ["Coordinates of k are in the reciprocal axes of the conventional cell."], "caution": "The crystal's structure or ground state is in some doubt; see the notes after the results.", "values": {"band_gap_eV": 5.29, "gap_type": "direct", "valence_top_at": "zone-boundary point k = (0.5, 0, 0)", "conduction_bottom_at": "zone-boundary point k = (0.5, 0, 0)", "least_direct_gap_eV": 5.29, "band_gap_with_spin_orbit_eV": 5.29}, "structure": {"cell": {"a": 5.157, "b": 5.045, "c": 7.012, "alpha": 96.06, "beta": 100.1, "gamma": 93.16}, "sites": [["K", "1a", 0, 0, 0], ["Ga", "1b", 0, 0, 0.5], ["Ge", "2i", 0.469, 0.5456, 0.2763], ["F", "2i", 0.0512, 0.2745, 0.3601], ["F", "2i", 0.2643, 0.8233, 0.3776], ["F", "2i", 0.2726, 0.1532, 0.723], ["F", "2i", 0.2841, 0.5963, 0.0387]], "relaxed_in": "r²SCAN+rVV10", "starting_structure": "a calculated one from the Alexandria database"}, "ground_state": {"method": "r²SCAN+rVV10", "program": "dft", "energy_above_hull_meV_per_atom": 78, "band_gap_eV": 4.46, "magnetic_order": "none"}, "notes_on_the_results": {"notes": ["Spin–orbit coupling doesn't change the gap in r²SCAN on this structure, and so is taken not to change HSE06's.", "The remaining notes are on the crystal's structure and ground state.", "The crystal's relaxation moved far from the starting structure.", "The crystal's strongest bonds, judged by their lengths, formed layers before its relaxation, and now form a three-dimensional network."], "on_the_method": {"known_error": "In our tests on ten ionic halides to which it gave 4 to 6 eV, HSE06 was 1.1 to 2.6 eV narrower than the measured band gap."}}, "run_times": {"this_property": ["HSE06 single point with band energies (12 atoms, 36 k-points, bands at 4 k-points): 20 s on 16 vCPUs (Intel Xeon).", "r²SCAN single point (12 atoms, 60 k-points): 13 s on 4 vCPUs (Intel Xeon).", "r²SCAN single point (12 atoms, 240 k-points): 10 s on 16 vCPUs (Intel Xeon).", "r²SCAN single point with band energies (12 atoms, 60 k-points, bands at 178 k-points): 6 s on 16 vCPUs (AMD EPYC).", "r²SCAN single point with band energies (12 atoms, 60 k-points, bands at 24 k-points): 11 s on 4 vCPUs (Intel Xeon).", "r²SCAN+SOC single point with band energies (12 atoms, 60 k-points, with a search for the band edges over many further k-points): 9 s on 16 vCPUs (AMD EPYC).", "Together these used 14 vCPU-minutes.", "Of these, the runs added for a study of the band edges with spin–orbit coupling (methods run: r²SCAN, r²SCAN+SOC) used 8.3 vCPU-minutes.", "A calculation may also rest on runs that weren't added for it."]}}